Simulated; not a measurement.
{"formula": "ZnGeO3", "space_group": "R-3", "property": "point defect", "of": {"defect": "Zn on Ge's site"}, "method": {"name": "HSE06 supercell at one k-point, with the atoms held where r²SCAN left them after a search in PBEsol, and corrected for its size", "program": "VASP 6.6.1, with our DFT code for the band gap and the permittivities, and pydefect 0.10.1 for the correction", "known_error": "This sort of defect wasn't checked systematically, but donors' levels deeper than 0.1 eV were 0.3 eV from measured ones on average, and anion vacancies' 0.5 eV; it binds localised holes less deeply than our study in r²SCAN, by up to 2 eV in the widest gaps."}, "notes": ["Charges from +2 to −2 were calculated, in a supercell of 80 atoms whose images lie 9.9 Å apart. There, at one mean-value k-point, away from Γ, VASP relaxed 13 defect structures with PBEsol, and then, with r²SCAN, the best at each charge that the defect held. A relaxation stops, often at its first step in the second functional, once it is predicted to gain under 4 meV more in the first or 8 meV in the second, and that gain is counted. One that runs out of steps may have up to 50 meV left. The size correction (after Kumagai and Oba) uses a static permittivity of 11.9 to 18.6 by axis.", "Each charge's spin was chosen in PBEsol, at a k-point that splits degenerate levels, so a higher one may be the true one. Only the nearest neighbours are listed, so longer bonds may be left out.", "The remaining notes are on the crystal's structure and ground state.", "The gap in r²SCAN is typically 20 to 30% too narrow, by our tests."], "caution": "Some of these results are doubtful; see the notes after them.", "structure": {"cell": {"a": 4.966, "c": 13.852}, "sites": [["Zn", "6c", 0, 0, 0.1326], ["Ge", "6c", 0, 0, 0.3437], ["O", "18f", 0.015, 0.3765, 0.9237]], "relaxed_in": "r²SCAN", "starting_structure": "a calculated one from the Materials Project"}, "values": {"host_band_gap_eV": 4.42, "stable_charges": [0, -1, -2], "transition_levels": [{"charges": "0/-1", "above_valence_band_eV": 1.23, "below_conduction_band_eV": 3.19}, {"charges": "-1/-2", "above_valence_band_eV": 1.63, "below_conduction_band_eV": 2.79}]}, "ground_state": {"method": "r²SCAN", "program": "our DFT code", "energy_above_hull_meV_per_atom": 16, "magnetic_order": "none"}, "notes_on_the_results": {"notes": ["VASP then ran HSE06 on four of the defect's structures and on the perfect cell, with the atoms held. Those are the states that were stable in r²SCAN or might become so, and the hybrid hasn't tested any other charge. The valence-band top is the perfect cell's highest level, moved by r²SCAN's step from its k-point to the true top, and the gap of 4.4 eV is HSE06's by our DFT code.", "As the Fermi level rises through the gap, the defect's charge goes from 0 to −1, then −2. (0/−1) lies 1.23 eV above the valence-band top and 3.19 eV below the conduction-band bottom. (−1/−2) lies 1.63 eV above the valence-band top and 2.79 eV below the conduction-band bottom. No positive state was found to be stable in the gap.", "Counting from the valence-band top, the study from r²SCAN's energies, in the same gap, has (0/−1) unsettled at 1.58 eV; (−1/−2) at 2.25 eV. That study's energy at a charge of −1 isn't plain r²SCAN's, whose self-interaction tends to spread a carrier. The trapped hole's energy is taken from its orbital, as calculated in the same structure without that carrier.", "At a charge of −2, it has 6 O at 1.99 to 2.15 Å, where Ge had 6 O at 1.87 to 1.93 Å. At a charge of −1, with one unpaired electron and 85% of the atoms' spin on four O and one Zn, it has 6 O at 1.94 to 2.11 Å, where Ge had 6 O at 1.87 to 1.93 Å. At a charge of 0, with two unpaired electrons and 81% of the atoms' spin on six O and one Zn, it has 6 O at 1.96 to 2.02 Å, where Ge had 6 O at 1.87 to 1.93 Å.", "With self-interaction taken out, the study in r²SCAN traps a hole 2.25 eV from the valence-band top, at a charge of −1. Methods can differ by half an eV or more on such a carrier, even on one structure.", "HSE06 often makes so wide a gap too narrow, by a few tenths of an eV or, in the widest, by over 2 eV, so levels may lie further from one edge or both than is given, and one just inside the true gap may be missed.", "The remaining notes are on the crystal's structure and ground state.", "Learned potentials relaxed some other structures of this formula and put them higher, and DFT didn't calculate them, so one may still be lower."]}, "run_times": {"this_property": ["Our DFT code, r²SCAN single point (10 atoms, 98 k-points): 5 s on 4 vCPUs (Intel Xeon 6975P-C).", "Our DFT code, HSE06 single point with band energies (10 atoms, 4×4×4 k-mesh, bands at 1 k-point): 23 s on 16 vCPUs (AMD EPYC).", "Our DFT code, r²SCAN single point with band energies (10 atoms, 6×6×6 k-mesh, bands at 4 k-points): 7 s on 4 vCPUs (Intel Xeon Platinum 8175M).", "Our DFT code, r²SCAN DFPT Γ-point phonons, permittivity and Born charges with their ground state (10 atoms, 98 k-points, further k-points of its own for the field's response): 24 s on 4 vCPUs (AMD EPYC).", "pydefect, finite-size charge corrections, 23 runs: 2 to 5 s each on 4 vCPUs (AMD EPYC), summing to 75 s.", "Its runs, timed or not, include those on the perfect crystal, and the semilocal search for the defect's structures."]}}